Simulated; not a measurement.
{"formula": "Bi2MgHfO6", "space_group": "R3", "property": "Seebeck coefficient against doping and temperature", "of": {"carriers": "electrons"}, "method": {"name": "Boltzmann equation at a constant relaxation time, on HSE06's bands with spin–orbit coupling, as our own script fitted them to its levels and r²SCAN's", "program": "The DFT code and BoltzTraP2 26.3.1", "known_error": "In our only tests with gaps over 1 eV in r²SCAN, on three oxides and TiCoSb, whose gaps reach 2.2 eV, it fell short of all 14 measured coefficients, typically by a third."}, "notes": ["BoltzTraP2 interpolated the bands from 388 k-points that symmetry leaves distinct, and misses further points near the edges by about 1 meV.", "Each mass is that of one parabolic band with as many electrons and the same conductivity or Seebeck coefficient.", "The values without an axis are for grains of all orientations side by side.", "While one sign of carrier conducts, the coefficient depends on how the relaxation time changes with energy, and not on its length. The second set of values has scattering in proportion to the density of states, which in doped crystals missed measurements by more, nearly always falling short, and sometimes had the wrong sign.", "The highest power factor is sought among the dopings of 10¹⁷ to 10²¹ per cm³ that give the coefficient the carriers' own sign, and leave the Fermi level within 0.5 eV of the gap.", "Doping only moves the Fermi level in the static crystal's bands, which is crude at 10²¹ per cm³. Phonon drag and polarons are left out, and whether the crystal can be so doped or so heated isn't calculated.", "The remaining notes are on the crystal's structure and ground state.", "With spin–orbit coupling a gap in r²SCAN is usually too narrow, so it needn't be nearer the real one than the gap without."], "values": {"net_doping_per_cm3": [1e+18, 1e+19, 1e+20, 1e+21], "seebeck_coefficient_microvolt_per_K": {"300 K": [-548, -351, -167, -46], "600 K": [-640, -442, -249, -86], "900 K": [-692, -494, -298, -120]}, "seebeck_coefficient_with_scattering_by_density_of_states_microvolt_per_K": {"300 K": [-494, -298, -121, -10], "600 K": [-582, -384, -192, -31], "900 K": [-631, -433, -238, -59]}, "seebeck_coefficient_by_axis_microvolt_per_K": {"a": {"300 K": [-547, -350, -166, -49], "600 K": [-642, -444, -251, -91], "900 K": [-696, -498, -303, -126]}, "c": {"300 K": [-549, -352, -168, -40], "600 K": [-636, -438, -244, -75], "900 K": [-683, -485, -289, -108]}}, "conductivity_over_relaxation_time_1e18_per_ohm_m_s": {"300 K": [0.035, 0.35, 3.4, 27], "600 K": [0.031, 0.31, 3.0, 24], "900 K": [0.026, 0.26, 2.5, 20]}, "conductivity_over_relaxation_time_by_axis_1e18_per_ohm_m_s": {"a": {"300 K": [0.034, 0.34, 3.2, 26], "600 K": [0.03, 0.3, 2.9, 24], "900 K": [0.025, 0.25, 2.5, 20]}, "c": {"300 K": [0.038, 0.38, 3.7, 28], "600 K": [0.033, 0.33, 3.2, 24], "900 K": [0.027, 0.27, 2.6, 20]}}, "fermi_level_above_the_conduction_band_bottom_eV": {"300 K": [-0.1, -0.04, 0.04, 0.2], "600 K": [-0.26, -0.14, -0.01, 0.18], "900 K": [-0.45, -0.27, -0.08, 0.15]}, "conductivity_mass_in_electron_masses": {"300 K": [0.8, 0.8, 0.83, 1.1], "600 K": [0.91, 0.91, 0.94, 1.2], "900 K": [1.1, 1.1, 1.1, 1.4]}, "seebeck_mass_in_electron_masses": {"300 K": [1.5, 1.5, 1.5, 1.5], "600 K": [1.6, 1.6, 1.6, 1.5], "900 K": [1.6, 1.6, 1.6, 1.5]}, "highest_power_factor_over_relaxation_time_1e10_W_per_m_K2_s": {"300 K": 9.6, "600 K": 23, "900 K": 33}, "doping_at_that_power_factor_per_cm3": {"300 K": 2e+20, "600 K": 3e+20, "900 K": 5e+20}, "seebeck_coefficient_at_that_power_factor_microvolt_per_K": {"300 K": -136, "600 K": -155, "900 K": -169}, "gap_of_these_bands_eV": 3.77}, "structure": {"cell": {"a": 5.723, "c": 14.336}, "sites": [["Bi", "3a", 0, 0, 0], ["Bi", "3a", 0, 0, 0.4974], ["Mg", "3a", 0, 0, 0.7142], ["Hf", "3a", 0, 0, 0.2148], ["O", "9b", 0.0991, 0.3613, 0.7781], ["O", "9b", 0.1048, 0.7502, 0.2783]], "relaxed_in": "r²SCAN", "starting_structure": "a guess, made by putting other elements into a known structure and scaling its cell"}, "ground_state": {"method": "r²SCAN", "program": "dft", "energy_above_hull_meV_per_atom": 39, "magnetic_order": "none"}, "notes_on_the_results": {"notes": ["The bands are r²SCAN's, corrected by a fit to HSE06's own levels at 44 k-points. Near the edges the fit misses a point that is left out of it by about 5 meV, on average.", "The bands have a gap of 3.77 eV, against a gap of 3.08 eV in r²SCAN with spin–orbit coupling.", "Within 0.3 eV of their bottom, the conduction bands have minima at a point near k = (0.12, 0.42, 1.02) (6 valleys, in one spin–orbit branch). Here k is in the reciprocal axes of the conventional cell. Valleys with a barrier of under 15 meV between them count as one. Where the coupling parts the spins, a valley that is named for a point may lie beside it.", "The remaining notes are on the crystal's structure and ground state.", "Without spin–orbit coupling, a wide gap in r²SCAN of an oxide of Bi is typically within about 10% of the measured edge of absorption."]}, "run_times": {"this_property": ["r²SCAN+SOC single point with band energies, 7 runs (10 atoms, 4×4×4 k-mesh): from 6 s (bands at 32 k-points) to 53 s (bands at 102 k-points) on 16 vCPUs, summing to 2.5 min.", "r²SCAN+SOC single point with band energies (10 atoms, 4×4×4 k-mesh, bands at 6 k-points): 34 s on 4 vCPUs (Intel Xeon).", "Gaussian-process model of a hybrid's correction to the bands, 3 runs: 2 s each on 4 vCPUs (AMD EPYC), summing to 6 s.", "HSE06+SOC single point with band energies, 2 runs (10 atoms, 3×3×3 k-mesh, light settings): 2.8 min (bands at 21 k-points) and 3.7 min (bands at 17 k-points) on 16 vCPUs (Intel Xeon).", "BoltzTraP2, band interpolation and Boltzmann transport (10 atoms, 12 bands, 388 irreducible k-points): 7 s on 4 vCPUs (AMD EPYC).", "BoltzTraP2, band interpolation and search for valleys (10 atoms, 12 bands, 388 irreducible k-points): 4 s on 4 vCPUs (AMD EPYC).", "Together these used 2.4 vCPU-hours."]}}